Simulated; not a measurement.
{"formula": "C12H18O4", "space_group": "Cc", "property": "band gap under pressure", "method": {"name": "r²SCAN+rVV10, from cells of slightly less and more volume with the shape and atoms relaxed, at 0 K", "program": "dft", "known_error": "In our tests of r²SCAN on nine mostly stiff crystals without moments, the gap's dE/d ln V was on average 1.0 eV from the measured one and its dE/dP 7 meV per GPa, though a soft crystal's error per GPa can be many times that."}, "notes": ["Its molecules, chains or layers are only weakly bound to one another, so the modulus, and any slope per GPa, is rough.", "The remaining notes are on the crystal's structure and ground state.", "In a crystal of molecules, the gap in r²SCAN+rVV10 was typically 35 to 45% narrower than by G₀W₀ in our tests."], "caution": "Some of these results are doubtful; see the notes after them.", "structure": {"cell": {"a": 7.799, "b": 20.604, "c": 7.653, "beta": 115.8}, "sites": [["C", "4a", 0, 0.0372, 0], ["C", "4a", 0.0296, 0.3682, 0.8604], ["C", "4a", 0.0596, 0.1076, 0.0193], ["C", "4a", 0.1936, 0.3641, 0.8033], ["C", "4a", 0.193, 0.1834, 0.2536], ["C", "4a", 0.2466, 0.2021, 0.4621], ["C", "4a", 0.2931, 0.1514, 0.6176], ["C", "4a", 0.3493, 0.1605, 0.1968], ["C", "4a", 0.3544, 0.0898, 0.6384], ["C", "4a", 0.4127, 0.0476, 0.5218], ["C", "4a", 0.4356, 0.3523, 0.342], ["C", "4a", 0.4948, 0.0643, 0.4069], ["H", "4a", 0.0057, 0.0154, 0.8729], ["H", "4a", 0.0367, 0.4742, 0.8367], ["H", "4a", 0.0683, 0.3373, 0.9889], ["H", "4a", 0.0948, 0.0107, 0.1292], ["H", "4a", 0.1305, 0.2278, 0.1704], ["H", "4a", 0.1348, 0.263, 0.5818], ["H", "4a", 0.1537, 0.3873, 0.6615], ["H", "4a", 0.2701, 0.1702, 0.7385], ["H", "4a", 0.3201, 0.3892, 0.9083], ["H", "4a", 0.2891, 0.351, 0.3252], ["H", "4a", 0.3737, 0.2892, 0.8561], ["H", "4a", 0.3689, 0.2353, 0.5057], ["H", "4a", 0.3896, 0.2013, 0.1306], ["H", "4a", 0.3626, 0.0668, 0.77], ["H", "4a", 0.3541, 0.466, 0.4839], ["H", "4a", 0.3953, -0.004, 0.5402], ["H", "4a", 0.4376, 0.3741, 0.2131], ["H", "4a", 0.4904, 0.3029, 0.354], ["O", "4a", 0.0566, 0.1327, 0.1907], ["O", "4a", 0.0893, 0.2399, 0.4553], ["O", "4a", 0.2344, 0.2972, 0.7934], ["O", "4a", 0.2553, 0.1123, 0.0512]], "relaxed_in": "r²SCAN+rVV10", "starting_structure": "a measured one from the Crystallography Open Database"}, "values": {"gap_slope_with_pressure_meV_per_GPa": -59.3, "gap_slope_with_log_volume_eV": 0.74, "least_direct_gap_slope_with_log_volume_eV": 0.74, "hydrostatic_bulk_modulus_GPa": 12.4}, "ground_state": {"method": "r²SCAN+rVV10", "program": "dft", "energy_above_hull_meV_per_atom": 204, "band_gap_eV": 3.83, "magnetic_order": "none"}, "notes_on_the_results": {"notes": ["With 2% less and more volume (steps of 0.02 in ln V), and the shape and atoms relaxed, the pressure changes by +0.27 and −0.22 GPa, which is a bulk modulus of 12.4 GPa. Each 1% of volume changes a by 0.29%, b by 0.42% and c by 0.23%, and the angles too.", "The r²SCAN+rVV10 gap changes by −15 meV when squeezed and by +14 meV when stretched, so dE/d ln V is 0.74 eV and dE/dP is −59.3 meV per GPa.", "The gap stays direct, so the least direct gap has nearly the same slope.", "A slope of under 1 eV in the volume is within the method's error, so even its sign is unsure.", "The remaining notes are on the crystal's structure and ground state.", "Its volume ends 7% smaller than in the measured structure from which it began. The calculation leaves out thermal and zero-point expansion."]}, "run_times": {"this_property": ["r²SCAN+rVV10 relaxation in a fixed cell, 7 runs (68 atoms, 75 k-points): from 35 s (1 step) to 4.0 min (11 steps) on 16 vCPUs (Intel Xeon), summing to 17 min.", "r²SCAN+rVV10 single point with band energies, 3 runs (68 atoms, 3×3×3 k-mesh, bands at 39 k-points): 23 to 38 s each on 16 vCPUs (Intel Xeon), summing to 96 s.", "Together these used 5.1 vCPU-hours."]}}